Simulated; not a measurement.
{"formula": "Co2FeF6", "space_group": "P4_2/mnm", "property": "altermagnetism and spin splitting", "method": {"name": "r²SCAN+U (U = 2.3 eV on Co and 2.5 eV on Fe)", "program": "dft", "known_error": "Its classing of a given order agreed with a second analysis for all 137 antiferromagnets in our tests, and r²SCAN overstated the largest splitting by 40% in the one metal that we set against photoemission (Yang et al., arXiv:2405.12575)."}, "notes": ["The remaining notes are on the crystal's structure and ground state.", "In our tests on five chlorides and bromides, the gap in r²SCAN with a U was up to 1.5 eV too narrow. We have tested no fluoride, whose gap may be several eV too narrow.", "r²SCAN+U can choose the wrong magnetic order, or give one to a crystal that really has none."], "structure": {"cell": {"a": 4.693, "c": 9.689}, "sites": [["Co", "4e", 0, 0, 0.3332], ["Fe", "2a", 0, 0, 0], ["F", "4f", 0.3043, 0.3043, 0], ["F", "8j", 0.3024, 0.3024, 0.3305]], "relaxed_in": "r²SCAN+U (U = 2.3 eV on Co and 2.5 eV on Fe)", "starting_structure": "a guess, made by putting other elements into another crystal's structure, and relaxing or resizing it with learned potentials"}, "values": {"is_altermagnet": true, "largest_spin_moment_within_a_sphere_μB": 3.46, "wave_type": "d", "mean_splitting_in_the_top_1_eV_of_filled_states_eV": 0.011, "mean_splitting_in_the_bottom_1_eV_of_empty_states_eV": 0.01, "largest_splitting_in_those_filled_states_eV": 0.028, "is_clearly_below_other_sorts_of_order": true, "best_other_order_less_best_altermagnet_meV_per_magnetic_atom": 2.4}, "ground_state": {"method": "r²SCAN+U", "program": "dft", "energy_above_hull_meV_per_atom": 2, "magnetic_order": "antiferromagnetic"}, "notes_on_the_results": {"notes": ["In the calculated order, spins are parallel out to 3.23 Å, and opposed in all of the Co–Co pairs at 3.69 Å and in all of the Co–Fe pairs at 3.69 Å. The real crystal's pattern can be another.", "It is an altermagnet, of d-wave type. No translation or inversion takes one spin's atoms to the other's, but a fourfold screw rotation does. So the two spins' bands are split, with a sign that changes across two surfaces through Γ. Of the orders that were searched, the best that isn't an altermagnet lies 4.2 meV per Co or Fe atom higher. That compares the best order of each sort on the structure and k-points of the search's rougher runs, and so leaves out what each gains by relaxing. An order that alternates from cell to cell is no altermagnet. For each of the 5 distinct ways to double the cell, the one that is most like this order was also run, with no atom moved from this order's own relaxed structure. The lowest of those, which alternates across the (001) planes, lies 2.4 meV per Co or Fe atom higher. The energy that is given for the best other order counts the lowest of the doubled cells too.", "The splittings leave out spin–orbit coupling, and are between each band and the same band of the other spin at its k-point. A mean splitting is over a mesh of 1,009 k-points that is skewed to keep off the planes where symmetry allows no splitting. The largest splitting found in the top 1 eV of the filled states is 0.028 eV, between −0.05 and −0.02 eV from the valence top, at a point near k = (0.26, 0.23, 0.05). Bands are paired in order of energy, which understates a splitting where they cross. Here k is in the reciprocal axes of the conventional cell."]}, "run_times": {"this_property": ["r²SCAN+U single point with band energies, 2 runs (18 atoms, 192 k-points, bands at 252 k-points, spin-polarised): 31 to 37 s each on 16 vCPUs (AMD EPYC).", "r²SCAN+U single point, 6 runs (spin-polarised): from 12 s (18 atoms, 128 k-points) to 35 s (36 atoms, 64 k-points) on 16 vCPUs, summing to 2.6 min.", "Together these used 60 vCPU-minutes."]}}